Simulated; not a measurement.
{"material": "amorphous Si₉₂Ca₈ oxynitride with 28% N", "family": "silicate glasses and oxynitrides", "design": {"base": "Si", "second": "Ca", "second_percent": 8, "third": null, "third_percent": 0, "fourth": null, "fourth_percent": 0, "nitrogen": 28}, "nominal_atomic_percent": {"Ca": 2.98, "N": 17.57, "O": 45.18, "Si": 34.27}, "method": "One cell of this glass, which learned potentials quenched from the melt and DFT then relaxed. One cell's values scatter about the glass's. Springs kept the hot anions from pairing. So fast a quench leaves more disorder than a real glass has, and the composition may really crystallise or unmix. VASP then calculated the cells in r²SCAN+rVV10 at one k-point, without spin. A learned potential proposes how the ions follow a strain or a field, and directions in which it slides are pinned. That can leave one cell's modulus a fifth too high. The moduli are Voigt's averages, an upper bound. Neighbours are counted within 1.32 times the cation's usual distance to its three nearest anions, and their means are over the cations. The mean bond length averages each kind of bond's median. The formation energy is from the elements' crystals and molecules, with no correction. The electrons' responses are plain r²SCAN's. The spectrum is of independent electrons on a finer mesh, with the empty bands raised by HSE06's shift. Tauc's line is fitted where α is 30,000 to 200,000 per cm, and no gap is given where it ends well below the cells' lowest transitions. The index is at 633 nm, from ε∞ in a finite field, with that spectrum's dispersion.", "check_against_measurements": {"summary": "Against measurements on dense films and bulk glasses of oxides and oxynitrides, this method's mean error, and its root-mean-square error in a change, were: density 1% low and 5% (45 cases); Young's modulus 18% low and 21% (29 cases); index 1% high and 3% (34 cases); dielectric constant κ 3% low and 37% (76 cases); Tauc gap 13% low and 23% (31 cases, and 1 with no value). Over amorphous materials of all sorts, they were 1% high and 2% for 50 bond lengths, and 1% high and 13% for 53 coordination numbers. No formation energy or thermal conductivity was compared.", "properties": {"density": {"bar": "met", "least_change_taken_as_resolved": "12%"}, "Young's modulus": {"bar": "missed, with an error in a change of 21% (23% among films), against a bar of 11% and 64% for predicting no change", "least_change_taken_as_resolved": "26%"}, "refractive index": {"bar": "missed, with an error in a change of 4.1% among films, against a bar of 3.5% and 19% for predicting no change", "least_change_taken_as_resolved": "7%"}, "dielectric constant κ": {"bar": "missed, with an error in a change of 37% (45% among films), against a bar of 15% and 90% for predicting no change", "least_change_taken_as_resolved": "57%"}, "Tauc gap": {"bar": "missed, with an error in a change of 23%, against a bar of 9% and 39% for predicting no change", "least_change_taken_as_resolved": "26%"}, "mean bond length": {"bar": "missed, with an error in a change of 2.7% among films, against a bar of 2% and 22% for predicting no change", "least_change_taken_as_resolved": "4%"}, "mean coordination number": {"bar": "missed, with an error in a change of 13% (15% among films), against a bar of 10% and 69% for predicting no change", "least_change_taken_as_resolved": "17%"}}}, "atoms_in_the_cell": {"Ca": 3, "N": 18, "O": 46, "Si": 35}, "density_g_per_cm3": 2.4, "youngs_modulus_gpa": 86.834, "mean_coordination": 4.026, "mean_bond_length_angstrom": 1.733, "formation_energy_ev_per_atom": -2.358, "static_dielectric_constant": 5.141, "refractive_index": 1.605, "tauc_gap_ev": 5.598, "bulk_modulus_gpa": 49.22, "shear_modulus_gpa": 36.002, "electronic_dielectric_constant": 2.535, "hse06_gap_between_levels_at_gamma_ev": 4.845, "failures": [], "structure_from_the_learned_potential": {"cubic_cell_side_angstrom": 11.338, "positions_angstrom": {"Ca": [[2.68, 9.693, 3.582], [2.343, 6.458, 1.956], [6.866, 3.722, 9.55]], "N": [[0.28, 4.647, 10.638], [1.616, 10.106, 7.35], [5.372, 5.19, 10.899], [1.666, 7.71, 7.373], [10.93, 0.189, 6.634], [3.371, 4.134, 1.531], [8.855, 11.198, 0.074], [6.843, 7.936, 6.927], [6.566, 10.055, 10.082], [5.938, 7.89, 4.599], [4.684, 1.867, 2.68], [6.807, 2.456, 7.456], [9.237, 3.654, 9.231], [8.717, 7.09, 5.468], [3.639, 9.6, 9.091], [10.115, 0.897, 9.154], [10.343, 9.275, 8.193], [1.982, 0.124, 4.965]], "O": [[11.327, 6.155, 5.842], [5.629, 6.652, 1.995], [6.484, 0.539, 4.184], [7.605, 9.114, 1.071], [3.598, 7.69, 3.408], [10.812, 7.182, 9.908], [3.572, 7.132, 0.366], [8.564, 8.335, 10.138], [1.219, 8.49, 2.568], [4.43, 0.254, 10.195], [11.23, 1.83, 4.476], [6.343, 0.417, 0.778], [2.384, 10.498, 0.319], [7.212, 1.251, 9.672], [10.4, 7.307, 3.483], [4.766, 3.99, 6.439], [0.119, 0.411, 0.212], [11.056, 8.669, 5.656], [9.418, 5.267, 0.1], [4.129, 8.985, 6.556], [2.117, 2.516, 3.432], [0.024, 6.798, 1.124], [6.103, 7.591, 10.866], [8.312, 11.286, 7.571], [9.904, 2.57, 6.775], [2.065, 1.509, 7.212], [8.597, 10.92, 2.761], [1.15, 5.228, 8.066], [7.969, 9.764, 4.962], [1.166, 0.173, 2.569], [5.357, 2.688, 0.109], [0.407, 2.796, 8.72], [8.982, 6.716, 8.136], [2.466, 5.361, 5.816], [7.205, 5.05, 6.808], [9.946, 2.453, 0.147], [6.513, 3.172, 4.799], [1.944, 0.621, 9.624], [4.684, 5.507, 4.257], [8.849, 0.956, 4.968], [7.043, 2.389, 2.335], [5.725, 11.252, 7.878], [10.175, 9.181, 1.545], [2.484, 1.68, 0.981], [4.536, 6.516, 6.713], [2.558, 3.308, 9.357]], "Si": [[1.507, 0.387, 1.0], [10.816, 6.109, 11.115], [7.253, 0.092, 10.819], [4.522, 4.089, 0.373], [0.394, 8.927, 7.125], [11.105, 8.042, 2.212], [1.293, 1.184, 3.906], [9.639, 7.916, 9.044], [10.216, 1.402, 5.662], [4.09, 5.287, 5.753], [9.894, 10.984, 7.95], [7.961, 11.196, 4.213], [10.052, 2.489, 8.394], [6.142, 2.071, 3.696], [9.971, 3.887, 10.707], [8.856, 10.096, 1.41], [10.377, 7.275, 5.098], [6.38, 3.613, 6.375], [5.08, 6.667, 0.376], [5.28, 7.858, 6.237], [1.169, 4.233, 9.289], [5.011, 6.956, 3.468], [3.166, 2.599, 2.199], [1.367, 6.136, 6.738], [1.89, 1.933, 8.729], [10.087, 0.916, 10.888], [2.883, 9.002, 7.636], [5.84, 1.8, 1.383], [7.91, 6.536, 6.922], [7.471, 8.276, 5.288], [2.996, 10.832, 10.184], [1.361, 0.179, 6.484], [7.029, 0.925, 7.999], [5.173, 10.486, 9.199], [7.19, 8.708, 10.881]]}}, "structure_relaxed_by_dft": {"cubic_cell_side_angstrom": 11.311, "positions_angstrom": {"Ca": [[2.677, 9.643, 3.655], [2.346, 6.481, 1.897], [6.844, 3.723, 9.493]], "N": [[0.292, 4.649, 10.636], [1.631, 10.078, 7.311], [5.276, 5.181, 10.78], [1.666, 7.682, 7.326], [10.921, 0.202, 6.627], [3.319, 4.133, 1.474], [8.816, 11.186, 0.088], [6.819, 7.907, 6.912], [6.536, 10.02, 10.07], [5.927, 7.834, 4.572], [4.675, 1.908, 2.677], [6.815, 2.446, 7.441], [9.221, 3.673, 9.213], [8.701, 7.058, 5.472], [3.631, 9.558, 9.062], [10.082, 0.911, 9.145], [10.335, 9.263, 8.173], [2.004, 0.156, 4.958]], "O": [[11.291, 6.123, 5.839], [5.571, 6.589, 1.946], [6.46, 0.55, 4.184], [7.578, 9.096, 1.087], [3.578, 7.639, 3.402], [10.828, 7.185, 9.886], [3.563, 7.194, 0.31], [8.584, 8.356, 10.137], [1.222, 8.49, 2.591], [4.394, 0.26, 10.164], [11.191, 1.822, 4.448], [6.291, 0.402, 0.788], [2.355, 10.435, 0.312], [7.175, 1.248, 9.654], [10.363, 7.294, 3.473], [4.755, 3.949, 6.424], [0.106, 0.414, 0.233], [11.03, 8.645, 5.629], [9.397, 5.29, 0.101], [4.11, 8.949, 6.506], [2.093, 2.53, 3.403], [0.042, 6.809, 1.126], [6.153, 7.516, 10.818], [8.294, 11.243, 7.564], [9.9, 2.588, 6.76], [2.1, 1.518, 7.212], [8.582, 10.908, 2.776], [1.182, 5.205, 8.064], [7.938, 9.73, 4.952], [1.164, 0.165, 2.574], [5.351, 2.696, 0.103], [0.412, 2.79, 8.717], [8.974, 6.708, 8.141], [2.451, 5.312, 5.795], [7.185, 5.038, 6.823], [9.911, 2.467, 0.163], [6.526, 3.188, 4.78], [1.901, 0.589, 9.603], [4.673, 5.455, 4.23], [8.814, 0.954, 4.995], [7.044, 2.381, 2.317], [5.702, 11.216, 7.853], [10.157, 9.181, 1.545], [2.499, 1.643, 0.972], [4.518, 6.474, 6.682], [2.566, 3.283, 9.38]], "Si": [[1.503, 0.363, 1.005], [10.807, 6.114, 11.094], [7.216, 0.092, 10.805], [4.471, 4.078, 0.32], [0.4, 8.911, 7.096], [11.082, 8.043, 2.219], [1.293, 1.193, 3.895], [9.642, 7.916, 9.034], [10.197, 1.409, 5.654], [4.074, 5.239, 5.726], [9.884, 10.97, 7.938], [7.934, 11.174, 4.223], [10.023, 2.499, 8.38], [6.135, 2.088, 3.682], [9.945, 3.899, 10.692], [8.828, 10.088, 1.421], [10.348, 7.244, 5.089], [6.376, 3.6, 6.363], [5.05, 6.651, 0.315], [5.263, 7.819, 6.213], [1.181, 4.222, 9.292], [4.996, 6.906, 3.439], [3.147, 2.608, 2.176], [1.366, 6.101, 6.725], [1.895, 1.919, 8.729], [10.052, 0.927, 10.876], [2.879, 8.965, 7.607], [5.82, 1.804, 1.378], [7.899, 6.525, 6.931], [7.452, 8.237, 5.272], [2.97, 10.778, 10.154], [1.384, 0.196, 6.475], [7.011, 0.911, 7.983], [5.151, 10.455, 9.179], [7.188, 8.68, 10.861]]}}, "run_times": ["melt and quench on the learned potential PET-MAD-S 1.6, 6 runs (102 atoms): 6,523 to 6,989 s each on 4 vCPUs (AMD EPYC).", "r²SCAN+rVV10 relaxation in VASP, 6 runs (102 atoms): 207 to 605 s each on 16 vCPUs (AMD EPYC, Intel Xeon).", "r²SCAN response to a field in VASP, 4 runs (102 atoms): 798 to 1,768 s each on 16 vCPUs (AMD EPYC, Intel Xeon).", "r²SCAN+rVV10 force constants in VASP, 4 runs (102 atoms): 510 to 814 s each on 16 vCPUs (AMD EPYC, Intel Xeon).", "r²SCAN+rVV10 elastic constants in VASP, 6 runs (102 atoms): 644 to 1,007 s each on 16 vCPUs (AMD EPYC, Intel Xeon).", "HSE06 levels in VASP, 4 runs (102 atoms): 134 to 164 s each on 16 vCPUs (Intel Xeon).", "r²SCAN optical spectrum in VASP, 4 runs (102 atoms): 416 to 808 s each on 16 vCPUs (AMD EPYC, Intel Xeon)."]}